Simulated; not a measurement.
{"formula": "C7H10F6O4", "space_group": "C2/c", "property": "band gap", "method": {"name": "HSE06, without phonons or spin–orbit coupling, but for the values that name the coupling", "program": "dft", "known_error": "In our tests on crystals of molecules or rare-gas atoms, HSE06's gap was 2 to 4.6 eV narrower than our G₀W₀'s and 3.8 narrower than one measured band gap, though 0.3 above one edge of absorption."}, "structure": {"cell": {"a": 17.47, "b": 6.522, "c": 9.025, "beta": 107.18}, "sites": [["C", "4e", 0, 0.0767, 0.25], ["C", "8f", 0.0667, 0.209, 0.2207], ["C", "8f", 0.138, 0.0709, 0.2163], ["C", "8f", 0.1542, 0.5138, 0.85], ["H", "8f", 0.0106, 0.3558, 0.4361], ["H", "8f", 0.0247, -0.0207, 0.3511], ["H", "8f", 0.1478, 0.4521, 0.7348], ["H", "8f", 0.1493, 0.3914, 0.9282], ["H", "8f", 0.2119, 0.4097, 0.3946], ["O", "8f", 0.0439, 0.3072, 0.0771], ["O", "8f", 0.0903, 0.3462, 0.3465], ["F", "8f", 0.1134, 0.0892, 0.6204], ["F", "8f", 0.1757, -0.0041, 0.3572], ["F", "8f", 0.1922, 0.174, 0.1665]], "relaxed_in": "r²SCAN+rVV10", "starting_structure": "a measured one from the Crystallography Open Database"}, "values": {"band_gap_eV": 8.12, "gap_type": "direct", "valence_top_at": "Γ", "conduction_bottom_at": "Γ", "least_direct_gap_eV": 8.12, "band_gap_with_spin_orbit_eV": 8.12}, "ground_state": {"method": "r²SCAN+rVV10", "program": "dft", "energy_above_hull_meV_per_atom": 259, "band_gap_eV": 6.81, "magnetic_order": "none"}, "notes_on_the_results": {"notes": ["Spin–orbit coupling doesn't change the gap in r²SCAN on this structure, and so is taken not to change HSE06's.", "The remaining notes are on the crystal's structure and ground state.", "Its volume ends 7% smaller than in the measured structure from which it began. The calculation leaves out thermal and zero-point expansion."]}, "run_times": {"this_property": ["HSE06 single point with band energies (54 atoms, 15 k-points, bands at 5 k-points): 18 s on 16 vCPUs (AMD EPYC).", "r²SCAN single point, 2 runs (54 atoms): 7 s (30 k-points) and 9 s (100 k-points) on 16 vCPUs.", "r²SCAN single point with band energies, 2 runs (54 atoms, 30 k-points): 6 s (bands at 5 k-points) and 23 s (bands at 74 k-points) on 16 vCPUs.", "r²SCAN+SOC single point with band energies (54 atoms, 30 k-points, with a search for the band edges over many further k-points): 20 s on 16 vCPUs (AMD EPYC).", "Together these used 22 vCPU-minutes.", "Of these, the runs added for a study of the band edges with spin–orbit coupling (methods run: r²SCAN, r²SCAN+SOC) used 17 vCPU-minutes.", "A calculation may also rest on runs that weren't added for it."]}}